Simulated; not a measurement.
{"formula": "Ba2InOsO6", "space_group": "Fm-3m", "property": "magnetic ordering temperature, exchange couplings and magnons", "method": {"name": "r²SCAN linear response, with a classical Monte Carlo", "program": "The DFT code and UppASD 6.0.2", "known_error": "On insulators it came within a fifth of the measured ordering temperature for 10 of 16 in our first test, but within a quarter for only 3 of 11 in a second, where it gave 0.5 to 5 times the measured one."}, "notes": ["These values belong to the calculated collinear order, which may well not be the real one, and another order would have others.", "The spins are turned slightly, with all the electrons free to relax, and the energy is mapped on E = −Σ J e·e over pairs of unit vectors, so a positive J favours parallel spins.", "The response is on a k-mesh of 64 points, with 212 empty bands and a smearing of 0.05 eV.", "The model leaves out anisotropy, which can hold a collinear order against a small gain.", "The Curie–Weiss temperature is much rougher than an ordering temperature, and can have the wrong sign where couplings compete.", "A coupling's neighbours are the number of such pairs that an atom of its first site has, on average.", "With the same couplings, quantum spins S would have mean-field and Curie–Weiss temperatures (S + 1)/S times as large as these classical ones.", "The values leave out spin–orbit coupling.", "The remaining notes are on the crystal's structure and ground state.", "The magnetic orders were compared without spin–orbit coupling, which is strong on Os, and can change which is lowest.", "r²SCAN can choose the wrong magnetic order, or give one to a crystal that really has none."], "caution": "Some of these results are doubtful; see the notes after them.", "structure": {"cell": {"a": 8.237}, "sites": [["Ba", "8c", 0.25, 0.25, 0.25], ["In", "4a", 0, 0, 0], ["Os", "4b", 0.5, 0.5, 0.5], ["O", "24e", 0.2608, 0, 0]], "relaxed_in": "r²SCAN", "starting_structure": "a calculated one from the Materials Cloud three-dimensional crystals database, as copied in the data set Massive Atomic Diversity"}, "values": {"neel_temperature_K": null, "mean_field_temperature_K": null, "curie_weiss_temperature_K": -184, "model_keeps_the_order": false, "magnon_bandwidth_meV": null, "mean_spins_with_what_they_induce_μB": {"Os": 2.92}, "chief_couplings": [{"pair": "Os–Os", "distance_Å": 5.82, "neighbours": 12, "spins": "67% opposed", "J_meV": -3.95}]}, "ground_state": {"method": "r²SCAN", "program": "dft", "energy_above_hull_meV_per_atom": 0, "magnetic_order": "antiferromagnetic"}, "notes_on_the_results": {"notes": ["In this calculation it is an insulator. The moment on O (0.12 μB) counts as induced, and not as a spin.", "All of one atom's couplings add up to: Os +12.1 meV. In such a sum each counts as positive where it favours this order. The model fades them out between 7 and 14 Å, and each sum is of the faded ones, though the chief couplings are given whole. Pairs that the crystal's symmetry relates have different couplings in this order, which no Heisenberg model on a rigid lattice would give. The couplings are therefore averaged, and then add up to: Os +15.9 meV. In the model, parallel spins lie 32 meV per spin above this order, with the structure held.", "In the model this order is stable against every small turn, so no spiral, canting or other order lies lower. That is for the averaged couplings. With those that were calculated, a small turn lowers this order's energy markedly, so a canted state or another order may lie lower.", "In a classical Monte Carlo (UppASD) it orders at 21 K, against 61 K in mean field. In two directions or three the order has next to no stiffness against a slow twist, since its couplings are weak there, or cancel. The Monte Carlo's figure then rests on what little holds the order together, and on the shape of the sample that was simulated, so it isn't given as a value. Whether and where the real crystal orders would also depend on quantum fluctuations and on the anisotropy, which is left out.", "Magnons, by UppASD's linear spin-wave theory without anisotropy: their band is 22 meV wide, and long waves travel at 14 km/s in the fastest direction and 1.2 in the slowest.", "Since the couplings that were calculated leave this order far from stable, neither its ordering temperatures nor its magnons count as values.", "In our tests this response put near neighbours' couplings up to about 4 meV too far in favour of the order that it started from. With couplings as weak as these, that can decide whether the order is stable, and raise its temperature and its magnons' energies and speeds.", "The remaining notes are on the crystal's structure and ground state.", "Without a U, the gap in r²SCAN of a compound with moments on an open d shell can be several times too narrow."]}, "run_times": {"this_property": ["r²SCAN single point (20 atoms, 64 k-points, spin-polarised, light settings): 14 s on 4 vCPUs (AMD EPYC).", "r²SCAN single point with exchange couplings (20 atoms, 64 k-points, spin-polarised): 82 s on 16 vCPUs (AMD EPYC).", "UppASD, classical Heisenberg Monte Carlo temperature scan with the model's ground state and spin waves (2 spins and 78 couplings per cell, supercells of some thousands of spins): 33 s on 16 vCPUs (AMD EPYC).", "Together these used 32 vCPU-minutes."]}}